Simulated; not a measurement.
{"formula": "C14H12CdN8S2", "space_group": "P-1", "property": "lattice thermal conductivity", "of": {"temperature_K": 300}, "method": {"name": "the phonons' Boltzmann equation with three-phonon, four-phonon and isotope scattering, and wave-like tunnelling between branches, on forces from r²SCAN+rVV10", "program": "The DFT code, phono3py 4.13 and FourPhonon 1.3, with our own scripts for the force constants", "known_error": "In our tests near 300 K, some in PBEsol, crystals that were too anharmonic for this method or had imaginary modes came out at 0.3 to 4 times the measured value."}, "notes": ["An element's sites are numbered in the order in which the structure lists them.", "Wavevectors q are in the reciprocal axes of the conventional cell.", "The remaining notes are on the crystal's structure and ground state.", "The gap in r²SCAN+rVV10 is typically 20 to 30% too narrow, by our tests."], "caution": "Some of these results are doubtful; see the notes after them.", "values": {"conductivity_W_per_m_K": null}, "structure": {"cell": {"a": 5.959, "b": 7.328, "c": 10.306, "alpha": 70.77, "beta": 81.74, "gamma": 84.43}, "sites": [["Cd", "1a", 0, 0, 0], ["C", "2i", 0.1018, 0.2002, 0.3646], ["C", "2i", 0.1175, 0.1133, 0.2612], ["C", "2i", 0.2196, 0.7328, 0.8048], ["C", "2i", 0.2319, 0.6452, 0.703], ["C", "2i", 0.2733, 0.2885, 0.5461], ["C", "2i", 0.2771, 0.162, 0.4589], ["C", "2i", 0.5009, 0.2249, 0.8837], ["N", "2i", 0.0433, 0.8532, 0.8223], ["N", "2i", 0.0735, 0.6778, 0.6187], ["N", "2i", 0.319, 0.1648, 0.9096], ["N", "2i", 0.4196, 0.0179, 0.4554], ["H", "2i", 0.1236, 0.2634, 0.6236], ["H", "2i", 0.2607, 0.016, 0.2471], ["H", "2i", 0.252, 0.4403, 0.4834], ["H", "2i", 0.35, 0.7057, 0.8732], ["H", "2i", 0.375, 0.5472, 0.6893], ["H", "2i", 0.4258, 0.2608, 0.5976], ["S", "2i", 0.2485, 0.6853, 0.1584]], "relaxed_in": "r²SCAN+rVV10", "starting_structure": "a measured one from the Crystallography Open Database"}, "ground_state": {"method": "r²SCAN+rVV10", "program": "dft", "energy_above_hull_meV_per_atom": 273, "magnetic_order": "none"}, "notes_on_the_results": {"notes": ["The conductivity isn't settled, since the calculation gives its phonons a mean width of 63.9% of their frequencies, counting none as over 100%, which is too wide for the method, whose limit is 8%. That width may be the method's error, since the crystal has stiff bonds, with phonons up to 3193 cm⁻¹, and where such bonds swing, as in a molecular ion, this method can overstate four-phonon scattering. Without four-phonon scattering, whose calculated rates are unsure once they are so high, the mean width would be 5.2%. The fitted force constants give no imaginary phonon.", "Much of the heat would pass by tunnelling between modes, which this method overestimates in a crystal of weakly bound layers, chains or molecules. The solution itself came to 2.53 W/(m K), as a mean over directions. That and the figures below may be far off, and count as no values. In our tests, crystals that were too anharmonic mostly came out at 0.4 to 0.9 times their measured conductivities, but CuI at 4 times. The force constants were fitted to the forces in 142 randomly displaced supercells, with Born charges found by perturbation theory with r²SCAN.", "By direction, the solution came to 3.77 W/(m K) along a, 1.80 along b and 1.93 along c, and its principal values are 1.60, 1.88 and 4.11. The lowest lies 22° from the normal to a and c. The lowest isn't settled, since much of it is tunnelling between modes, which this method overestimates across weakly bound layers or chains.", "The heat capacity is 1.59 MJ/(m³ K). In displacements as large as classical thermal motion's, the cubic forces are 13% of the harmonic ones. The strongest bonds set that figure, which says little of a loosely held atom. Over all the modes, most of which carry little heat, the phonons' widths are on average 63.9% of their frequencies, and would be 5.2% without four-phonon scattering. Four-phonon collisions make 81% of the scattering of those that carry the heat.", "Half of the heat is carried by phonons below 32 cm⁻¹, and nine tenths below 67, in a spectrum that reaches 3193 and whose widest gap runs from 2163 to 3025. Half is carried by free paths of over 1.1 nm, in modes that hold 0.43% of the heat capacity. Half is carried by phonons that are faster than 2.0 km/s, and half by those that live longer than 0.68 ps. These medians follow whichever modes still carry the heat, so more scattering can raise them.", "By frequency, in steps of 20 cm⁻¹ from zero, the shares of the heat are 19, 59, 11, 3, 1, 1 and 1%, with 5% above 140. By branch, counted from the lowest at each wavevector, the first 6 carry 25, 29, 30, 3, 2 and 2%, and the other 105 together 8%.", "These are the 8 modes with the largest shares of the heat on this mesh of 105 wavevectors, each with its number of equivalent wavevectors, its frequency, speed and lifetime, and their joint share: branch 3 at q = (1/7, 0, 0), ×2, 34 cm⁻¹, 3.7 km/s, 0.93 ps, 9.6%; branch 1 at q = (1/7, 0, 0), ×2, 14 cm⁻¹, 2.1 km/s, 2.4 ps, 7.5%; branch 2 at q = (0, 0, 1/3), ×2, 26 cm⁻¹, 2.3 km/s, 1.1 ps, 6.8%; branch 3 at q = (1/7, 1/5, 0), ×2, 40 cm⁻¹, 2.6 km/s, 1.1 ps, 5.9%; branch 3 at q = (0, 0, 1/3), ×2, 36 cm⁻¹, 2.0 km/s, 1.2 ps, 5.2%; branch 2 at q = (1/7, 0, 0), ×2, 18 cm⁻¹, 2.0 km/s, 1.7 ps, 5.2%; branch 1 at q = (1/7, 1/5, −1/3), ×2, 21 cm⁻¹, 3.0 km/s, 0.76 ps, 4.6%; branch 2 at q = (1/7, 1/5, 0), ×2, 19 cm⁻¹, 2.0 km/s, 0.67 ps, 2.1%. The modes nearest Γ also stand for the longer waves that the mesh misses, so their shares, and those of the lowest frequencies, depend on the mesh. The four-phonon rates are sampled at random, so the lifetime and share of a mode that is scattered mostly that way can be far off.", "It would be 15% higher without four-phonon scattering, the same with one isotope of each element, and the same by relaxation times. Tunnelling between modes gives 99% of it, or 2.5 W/(m K), which is left out of the shares of the heat above. In grains of 100 nm, whose walls scatter every phonon, it is 2.53 W/(m K), or 100% as much. That includes 2.5 W/(m K) of tunnelling, which was calculated again with the walls' scattering added to the modes' widths. Of the heat in those grains, tunnelling aside, half is carried below 32 cm⁻¹ and nine tenths below 69, and the lowest three branches carry 83%. Tunnelling isn't calculated again for the mean values without four-phonon scattering and with one isotope of each element, but is held at 2.5 W/(m K).", "By the fitted force constants, the lowest optical mode at Γ is 53 cm⁻¹, with 45% of its kinetic energy on N (29% on N3 and 16% on N1), 35% on C (14% on C7 and 11% on C2) and 16% on S; and the lowest mode of the waves that double the cell, at q = (1/2, 1/2, 1/2), is 18 cm⁻¹, moving the atoms mostly along c, with 35% of its kinetic energy on C, 27% on Cd, 24% on N and 11% on S. Under 40 cm⁻¹ the fit can be off by tens of cm⁻¹, and can hide a weak instability. A mode can be low because its atoms are heavy, so these shares needn't show which atom is held most loosely.", "At 300 K its phonons are strongly damped. Heat then also shifts their frequencies, which is left out, and can change the value by a third or more. The widths and the four-phonon share may be too high, and the conductivity too low, since the crystal has stiff bonds, with phonons up to 3193 cm⁻¹, and where such bonds swing, as in a molecular ion, this method can overstate four-phonon scattering. Hydrogen's zero-point motion is large, and its effect on the force constants is left out. In our test, r²SCAN gave LiH 1.5 times its measured conductivity, and NaH 3 times a pressed pellet's.", "In its harmonic spectrum, by frozen waves, a mode at Γ or on the zone's boundary is too soft, beside the calculation's noise, to be sure of its frequency or that it's real.", "The remaining notes are on the crystal's structure and ground state.", "Its volume ends 5% smaller than in the measured structure from which it began. The calculation leaves out thermal and zero-point expansion."]}, "run_times": {"this_property": ["Drawing of randomly displaced supercells: 9 s on 4 vCPUs (AMD EPYC).", "r²SCAN+rVV10 single point, 146 runs: from 5 s (111 atoms, 2 k-points) to 78 s (185 atoms, 6 k-points) on 16 vCPUs, summing to 40 min.", "r²SCAN DFPT permittivity and Born charges with their ground state (37 atoms, 45 k-points, further k-points of its own for the field's response): 32 s on 16 vCPUs (Intel Xeon).", "phono3py and FourPhonon, phonon Boltzmann transport with three-phonon scattering and randomly sampled four-phonon processes, after a fit of force constants to given forces (37 atoms, 105 three-phonon q-points): 35 min on 32 vCPUs (Intel Xeon).", "Together these used 30 vCPU-hours."]}}